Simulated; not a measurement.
{"formula": "NaBe2(BO3)F2", "space_group": "C2", "property": "lattice thermal conductivity", "of": {"temperature_K": 300}, "method": {"name": "harmonic phonons by finite displacements in r²SCAN", "program": "Our DFT code for the forces and phonopy 4.13 for the interpolation, with our own scripts for the force constants and sums", "known_error": "In our tests of r²SCAN, 11 of 136 crystals with a measured structure had an imaginary mode, and in 7 crystals whose lowest mode was at 20i to 73i cm⁻¹, VASP's lay within 9 cm⁻¹ of it."}, "notes": ["The remaining notes are on the crystal's structure and ground state.", "The gap in r²SCAN is typically 20 to 30% too narrow, by our tests."], "caution": "Some of these results are doubtful; see the notes after them.", "values": {"conductivity_W_per_m_K": null}, "structure": {"cell": {"a": 12.523, "b": 8.674, "c": 7.582, "beta": 113.76}, "sites": [["Na", "2a", 0, 0, 0], ["Na", "2a", 0, 0.3972, 0], ["Na", "2b", 0, 0.263, 0.5], ["Na", "2b", 0, 0.8555, 0.5], ["Be", "4c", 0.1805, 0.4866, 0.7985], ["Be", "4c", 0.188, 0.7652, 0.3004], ["Be", "4c", 0.2163, 0.0172, 0.8048], ["Be", "4c", 0.2237, 0.2348, 0.3047], ["B", "4c", 0.2104, 0.7539, 0.9749], ["B", "4c", 0.2258, 0.4958, 0.4844], ["O", "4c", 0.1993, 0.6751, 0.8118], ["O", "4c", 0.2048, 0.6739, 0.1268], ["O", "4c", 0.2205, 0.4139, 0.6354], ["O", "4c", 0.2244, 0.6529, 0.4859], ["O", "4c", 0.2328, 0.9099, 0.991], ["O", "4c", 0.2381, 0.4198, 0.3351], ["F", "4c", 0.0543, 0.4416, 0.7532], ["F", "4c", 0.0642, 0.8259, 0.247], ["F", "4c", 0.0888, 0.0594, 0.6938], ["F", "4c", 0.0963, 0.196, 0.1872]], "relaxed_in": "r²SCAN", "starting_structure": "a measured one from the Crystallography Open Database"}, "ground_state": {"method": "r²SCAN", "program": "our DFT code", "energy_above_hull_meV_per_atom": 6, "magnetic_order": "none"}, "notes_on_the_results": {"notes": ["No conductivity was calculated, since the Boltzmann equation needs every phonon to be real.", "There are imaginary modes at 1 of the 6 wavevectors that were calculated. The lowest calculated mode is 41i cm⁻¹ at Γ. It has 55% of its kinetic energy on Na, 32% on F and 10% on O. Na moves furthest. So the crystal would distort at 0 K, unless zero-point motion prevents it. Heat can make such a structure stable, which harmonic phonons can't show."]}, "run_times": {"this_property": ["Our DFT code, r²SCAN single point (36 atoms, 32 k-points): 58 s on 4 vCPUs (Intel Xeon).", "Our DFT code, r²SCAN single point, 494 runs: from 5 s (36 atoms, 32 k-points) to 63 s (72 atoms, 16 k-points) on 16 vCPUs, summing to 2.6 h.", "Our DFT code, r²SCAN DFPT permittivity and Born charges with their ground state (36 atoms, 24 k-points, further k-points of its own for the field's response): 14 s on 16 vCPUs (AMD EPYC).", "phonopy, phonon spectrum and thermal properties from given force constants (36 atoms): 13 s on 4 vCPUs (AMD EPYC).", "phonopy, phonon density of states from given force constants (36 atoms): 5 s on 4 vCPUs (AMD EPYC).", "Together these used 41 vCPU-hours."]}}